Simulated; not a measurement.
{"formula": "Lu5Ga3O", "space_group": "I4/mcm", "property": "optical response and colour of a metal", "method": {"name": "r²SCAN", "program": "dft", "known_error": "In our tests on 21 metals, its reflectance near 633 nm missed the measured one by 4 percentage points in the median, but by 19 to 28 in copper, TiN and AuAl₂, and in an earlier test by 38 in VN."}, "notes": ["The spectrum is that of independent particles, without local fields or spin–orbit coupling. The free electrons' damping isn't calculated, but taken as 0.1 eV. The transitions between bands are smeared by 0.1 eV, and their lifetimes, which would smooth peaks and dips, are left out.", "A reflectance is a flat surface's at normal incidence, and the colour is that of its mirror reflection in daylight. They and ε are means over polarisations. The film is free-standing and has that mean ε, and the sunlight is AM1.5G. The sphere is far smaller than the wavelength, and a value for a range is a mean over photon energy."], "caution": "Some of these results are doubtful; see the notes after them.", "structure": {"cell": {"a": 7.464, "c": 13.728}, "sites": [["Lu", "4c", 0, 0, 0], ["Lu", "16l", 0.1593, 0.6593, 0.1493], ["Ga", "4a", 0, 0, 0.25], ["Ga", "8h", 0.3739, 0.8739, 0], ["O", "4b", 0, 0.5, 0.25]], "relaxed_in": "r²SCAN", "starting_structure": "a guess, made by putting other elements into another crystal's structure, and relaxing or resizing it with learned potentials"}, "values": {"unscreened_plasma_energy_of_free_electrons_eV": null, "polarisation_of_plasmon_and_onset": "none, as they are those of the mean ε", "lowest_plasmon_eV": null, "interband_onset_eV": null, "reflectance_percent": {"450 nm": 47, "550 nm": 59, "633 nm": 62, "650 nm": 62}, "permittivity_at_633_nm": {"ε1": -6.7, "ε2": 18}, "interband_ε2": {"0.5 eV": 17, "0.75 eV": 35, "1 eV": 44, "1.25 eV": 42, "1.5 eV": 36, "2 eV": 17, "3 eV": 6.7, "5 eV": 7.2}, "plasmonic_quality_−ε1/ε2_at_633_nm": 0.37, "colour_CIELAB": {"L*": 80, "a*": -2, "b*": 11, "C*": 12}, "sunlight_absorbed_by_an_opaque_piece_percent": 42, "daylight_through_a_10_nm_film_percent": 29, "width_of_hyperbolic_range_eV": 0.0, "absorption_of_a_small_sphere_in_water_um2_per_um3": {"400 to 700 nm": 24, "700 to 1350 nm": 3.5}, "mean_interband_ε2_from_800_to_2500_nm": 37}, "ground_state": {"method": "r²SCAN", "program": "dft", "energy_above_hull_meV_per_atom": 0, "magnetic_order": "none"}, "notes_on_the_results": {"notes": ["In this method it is a semimetal, whose few free carriers depend on how the Fermi level is smeared. Their plasma energy comes out about 1.2 eV (1.1 across c and 1.3 along c), which is too rough to count as a value, and the plasmon gets none either.", "Up to 8 eV, the mean ε₂ of the transitions between bands has a local peak of 44 at 1.1 eV. It is already over 1 at 0.3 eV, the lowest energy that is looked at, so no onset is given.", "At 633 nm, depending on the polarisation, it reflects 64% across c and 57% along c, a contrast of 6 points by the unrounded values.", "The absorption of a small sphere of it in water has no strong, clear peak between 0.5 and 5 eV, but rises to 56 μm² per μm³ by 5 eV. The sphere's plasmon needs ε₁ near −3.5 and a small ε₂.", "From 2.93 eV to 3.84 eV, ε₁ is negative for one polarisation and positive for another, and that is the widest of several such stretches. But to count as hyperbolic it has to be larger in size than ε₂ in both, and no such range is 0.05 eV wide. Within that stretch it comes nearest at 3.12 eV, where ε is 1.8 + 6.4i across c and −2.6 + 7.3i along c.", "The remaining notes are on the crystal's structure and ground state.", "The ground state's bands, in r²SCAN, touch or overlap only slightly, and that functional can close a real gap."]}, "run_times": {"this_property": ["r²SCAN single point with independent-particle optics (18 atoms, 200 k-points, 159 empty bands, k·p interpolation between the k-points): 58 min on 16 vCPUs (AMD EPYC)."]}}